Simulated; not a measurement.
{"series": "The resistivity of Br in place of an atom in conductors for wiring", "what_changes": "the conductor, and the site in a compound", "about": "These values are gathered from the members' own records, and the series may have further members that aren't given here. A pair of members is compared in the methods that have both. The methods disagree on it if two put it in opposite orders, each by more than any stated margin, and it's otherwise too close to tell if one is within that margin. Signs are counted likewise. A percentage is null where the mean size is within the margin. Agreement between methods doesn't show that they're right.", "quantities": [{"quantity": "the added resistivity in the dilute limit, in µΩ·cm per at.%, as a mean over directions", "methods_and_checks": ["The cold residual resistivity of a lone relaxed defect, by plane-wave PAW DFT, with no spin–orbit coupling. This method passed its lab check on elemental metals. The main method differed from the measured residual resistivities of 67 solutes and vacancies, in 12 elemental metals, by 30% on average, where our limit for passing is 35%. The 6 vacancies were off by a factor of 1.6 on average (5 too high), and the 12 solutes in cobalt by a factor of 1.6 on average (11 too low). The worst was a magnetic solute, too low by a factor of 4.9 in r²SCAN, but within a quarter in three other functionals. The main method differed from 6 less certain values, among them Ru's only two, by a factor of 2.3 on average. We found no measurement for Rh, Ir or a compound."], "members": [{"member": "Cu: Br on the Cu site", "r²SCAN": 9.44, "PBEsol": 9.49, "RPBE": 9.32, "LAK": 9.43}, {"member": "Ir: Br on the Ir site", "r²SCAN": 5.31, "PBEsol": 5.24, "RPBE": 5.3, "LAK": 5.48}, {"member": "Mo: Br on the Mo site", "note": "Its r²SCAN energy of formation is about 0.3 eV lower than in the small cell, and so may not have converged.", "r²SCAN": 8.53, "PBEsol": 7.56, "RPBE": 8.14, "LAK": 10.1}, {"member": "Rh: Br on the Rh site", "r²SCAN": 4.35, "PBEsol": 4.42, "RPBE": 4.39, "LAK": 4.28}, {"member": "Ru: Br on the Ru site", "r²SCAN": 10.6, "PBEsol": 10.4, "RPBE": 10.5, "LAK": 10.9}, {"member": "Ta: Br on the Ta site", "r²SCAN": 7.55, "PBEsol": 6.98, "RPBE": 7.53, "LAK": 8.76}, {"member": "Al: Br on the Al site", "note": "Its r²SCAN energy of formation is about 0.3 eV lower than in the small cell, and so may not have converged.", "r²SCAN": 4.87, "PBEsol": 4.08, "RPBE": 4.03, "LAK": 5.29}, {"member": "Co: Br on the Co site"}, {"member": "Nb: Br on the Nb site", "r²SCAN": 6.23, "PBEsol": 5.95, "RPBE": 6.25, "LAK": 6.79}, {"member": "W: Br on the W site", "note": "Spin–orbit coupling, which these values lack, raises the small cell's by 52%.", "r²SCAN": 10.3, "PBEsol": 9.04, "RPBE": 9.69, "LAK": 11.5}]}]}